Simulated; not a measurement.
{"formula": "TlSrPS4", "space_group": "Pnma", "property": "effective masses", "method": {"name": "r²SCAN+rVV10 without spin–orbit coupling or phonons, as the bare bands' conductivity masses, averaged over each edge's carriers at 300 K", "program": "The DFT code and BoltzTraP2 26.3.1", "known_error": "In our tests against HSE06 with spin–orbit coupling, r²SCAN's mean masses were 8% off for the electrons of 12 semiconductors and 13% off for the holes of nine, which were mostly too light."}, "notes": ["A carrier's mass is the harmonic mean over directions.", "The distance to the next band is the least at one k-point, among the states within 0.1 eV of the edge.", "Spin–orbit coupling on its heavy atoms can change the masses markedly.", "The remaining notes are on the crystal's structure and ground state.", "The gap in r²SCAN+rVV10 is typically 20 to 30% too narrow, by our tests.", "With spin–orbit coupling a gap in r²SCAN+rVV10 is usually too narrow, so it needn't be nearer the real one than the gap without."], "values": {"electron_mass_mₑ": 0.42, "electron_masses_by_direction_mₑ": {"along c": 0.37, "along a": 0.38, "along b": 0.57}, "electron_density_of_states_mass_mₑ": 0.42, "effective_density_of_conduction_states_at_300_K_per_cm3": 6.8e+18, "conduction_bottom_at": "Γ", "distance_to_the_next_conduction_band_eV": 0.5, "hole_mass_mₑ": 1.2, "hole_masses_by_direction_mₑ": {"along b": 0.48, "along a": 2.9, "along c": 11}, "hole_density_of_states_mass_mₑ": 2.9, "effective_density_of_valence_states_at_300_K_per_cm3": 1.2e+20, "valence_top_at": "Γ", "distance_to_the_next_valence_band_eV": 0.0}, "structure": {"cell": {"a": 12.415, "b": 6.585, "c": 8.667}, "sites": [["Tl", "4c", 0.1057, 0.25, 0.1256], ["Sr", "4c", 0.1373, 0.25, 0.6094], ["P", "4c", 0.3486, 0.25, 0.8754], ["S", "4c", 0.432, 0.25, 0.0786], ["S", "4c", 0.4452, 0.25, 0.6853], ["S", "8d", 0.2489, 0.0019, 0.8655]], "relaxed_in": "r²SCAN+rVV10", "starting_structure": "a measured one from the Crystallography Open Database"}, "ground_state": {"method": "r²SCAN+rVV10", "program": "dft", "energy_above_hull_meV_per_atom": 0, "magnetic_order": "none"}, "run_times": {"this_property": ["r²SCAN+rVV10 single point with band energies, 6 runs (28 atoms, 18 k-points): from 16 s (bands at 24 k-points) to 1.8 min (bands at 132 k-points) on 16 vCPUs (AMD EPYC), summing to 5.2 min.", "r²SCAN+rVV10 single point with band energies (28 atoms, 18 k-points, bands at 1 k-point): 21 s on 4 vCPUs (AMD EPYC).", "BoltzTraP2, band interpolation and Boltzmann transport (28 atoms, 9 bands, 536 irreducible k-points): 11 s on 4 vCPUs (AMD EPYC).", "Together these used 85 vCPU-minutes."]}}